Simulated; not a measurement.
{"formula": "KMo3Te3", "space_group": "P6_3/m", "property": "relaxed structure and formation energy", "method": {"name": "r²SCAN+rVV10", "program": "dft", "known_error": "On compounds with a large volume per atom in our tests, it missed measured formation enthalpies by 0.06 eV per atom and volumes by 1.7% on average. Its competing phases and elements may have used any of our builds. Put on one zero, their energies agreed within 0.13 meV per atom in nine of ten, but about one magnetic run in fifty ended in another state."}, "notes": ["A learned potential took the relaxation's first steps, and DFT finished it. No distortion of lower symmetry was looked for, except any that an order of spins or orbitals brings, so the crystal may be unstable against one.", "The values with spin–orbit coupling rest on a further run, with no atom moved. All the others leave it out.", "The hull is built from a list of measured and predicted phases of these elements, in the same method. Most of those were relaxed by a learned potential and then loosely by DFT, which in a few left the potential's cell as it was.", "In our tests the cohesive energies of 22 transition metals missed by 0.4 eV per atom on average, and a compound carries its elements' errors in proportion.", "The formation energy is relative to bcc K, bcc Mo and trigonal Te.", "Our list of phases has no other structure of this formula, so none was compared."], "caution": "Some of these results are doubtful; see the notes after them.", "structure": {"cell": {"a": 9.637, "c": 4.589}, "sites": [["K", "2c", "1/3", "2/3", 0.25], ["Mo", "6h", 0.031, 0.1711, 0.25], ["Te", "6h", 0.3659, 0.3009, 0.25]], "relaxed_in": "r²SCAN+rVV10", "before_relaxation": {"source": "a calculated one from the Materials Project", "space_group": "P6_3/m", "cell": {"a": 9.826, "c": 4.602}, "sites": [["K", "2c", "1/3", "2/3", 0.25], ["Mo", "6h", 0.0284, 0.1674, 0.25], ["Te", "6h", 0.3585, 0.2986, 0.25]]}}, "values": {"formation_energy_eV_per_atom": -0.574, "energy_above_hull_meV_per_atom": 0, "cohesive_energy_eV_per_atom": 4.35, "band_gap_eV": 0.0, "states_at_fermi_level_per_eV_per_atom": 0.12, "unenhanced_sommerfeld_coefficient_mJ_per_K2_per_mol_of_atoms": 0.29, "density_g_per_cm3": 6.39, "volume_Å3_per_atom": 26.36, "magnetic_order": "none", "formation_energy_with_spin_orbit_eV_per_atom": -0.566, "band_gap_with_spin_orbit_eV": 0.0, "states_at_fermi_level_with_spin_orbit_per_eV_per_atom": 0.11, "dimensions_of_bonding": 3, "is_polar": false, "nearest_neighbours_Å": {"Mo–Mo": 2.64, "Mo–Te": 2.82, "K–Te": 3.59}, "neighbours": {"K": "9 Te (6 at 3.59 and 3 at 3.69 Å)", "Mo": "6 Mo (2 at 2.64 and 4 at 2.75 Å) and 4 Te (1 at 2.82, 1 at 2.83 and 2 at 2.88 Å)", "Te": "4 Mo (1 at 2.82, 1 at 2.83 and 2 at 2.88 Å) and 3 K (2 at 3.59 and 1 at 3.69 Å)"}, "lowest_mixture_of_other_formulas": [{"formula": "KMo6Te6", "space_group": "P-6", "share_of_atoms": 0.825, "formation_energy_eV_per_atom": -0.42, "structure_is_by_analogy": true}, {"formula": "K5Te3", "space_group": "I4/m", "share_of_atoms": 0.127, "formation_energy_eV_per_atom": -1.177, "structure_is_from": "the Materials Project"}, {"formula": "Mo", "share_of_atoms": 0.048}], "energy_above_that_mixture_meV_per_atom": -78}, "notes_on_the_results": {"notes": ["The states at the Fermi level are averaged over about 0.1 eV. Its bands overlap so little that this average may be what gives it most of them, so they and the Sommerfeld coefficient are only rough.", "Through its 4 Te, Mo shares edges with 4 Mo, and corners with 4 Mo (Mo–Te–Mo 56 to 106°). That count leaves out K.", "The relaxed crystal is itself among the listed phases, one from the Materials Project, and the Materials Project or the COD lists a sample in its space group.", "No lower state came from starting with parallel spins.", "It has no gap, as the valence and conduction bands overlap, by at least 0.05 eV.", "With spin–orbit coupling it has no gap, as the valence and conduction bands overlap by at least 0.05 eV. Without it there is none, as they overlap by at least 0.05 eV. The two overlaps come from different k-points, so a change in them needn't all be the coupling's.", "Its bands, in r²SCAN+rVV10, touch or overlap only slightly, and that functional can close a real gap."]}, "run_times": {"relaxation_and_ground_state": ["r²SCAN+rVV10 single point, 3 runs (14 atoms): from 13 s (128 k-points) to 16 s (45 k-points, spin-polarised) on 4 vCPUs (AMD EPYC), summing to 43 s.", "r²SCAN+rVV10 single point, 3 runs (14 atoms): from 8 s (275 k-points) to 17 s (128 k-points, spin-polarised, light settings) on 16 vCPUs (AMD EPYC), summing to 36 s.", "r²SCAN+rVV10 relaxation (14 atoms, 63 k-points, 5 steps): 12 s on 16 vCPUs (AMD EPYC).", "r²SCAN+rVV10 single point with band energies, 3 runs (14 atoms, 112 k-points): from 9 s (bands at 11 k-points) to 19 s (bands at 242 k-points) on 16 vCPUs (AMD EPYC), summing to 42 s.", "r²SCAN+rVV10 single point with density of states (14 atoms, 63 k-points, 504-point k-mesh for the density of states): 10 s on 16 vCPUs (AMD EPYC).", "r²SCAN+rVV10+SOC single point with density of states (14 atoms, 63 k-points, 504-point k-mesh for the density of states): 36 s on 16 vCPUs (AMD EPYC).", "r²SCAN+rVV10+SOC single point with band energies (14 atoms, 63 k-points, bands at 6 k-points): 19 s on 16 vCPUs (AMD EPYC).", "Together these used 44 vCPU-minutes."]}}